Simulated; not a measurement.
{"formula": "Mg3Cu2Al", "space_group": "Fd-3m", "property": "optical response and colour of a metal", "method": {"name": "r²SCAN", "program": "dft", "known_error": "In our tests on 21 metals, its reflectance near 633 nm missed the measured one by 4 percentage points in the median, but by 19 to 28 in copper, TiN and AuAl₂, and in an earlier test by 38 in VN."}, "notes": ["The spectrum is that of independent particles, without local fields or spin–orbit coupling. The free electrons' damping isn't calculated, but taken as 0.1 eV. The transitions between bands are smeared by 0.1 eV, and their lifetimes, which would smooth peaks and dips, are left out.", "A reflectance is a flat surface's at normal incidence, and the colour is that of its mirror reflection in daylight. They and ε are means over polarisations. The film is free-standing and has that mean ε, and the sunlight is AM1.5G. The sphere is far smaller than the wavelength, and a value for a range is a mean over photon energy.", "r²SCAN puts the filled d bands of Cu too high, so any transitions from them begin too low, in a true metal by some tenths of an eV.", "The lowest plasmon is taken as the first energy at which ε₁ rises through zero with an ε₂ under 2, or under 5 if that zero is sharp. The strongest peak of energy loss can lie far higher. Over 8 eV ε₁ often grazes zero, so the plasmon can be many eV wide, and another zero could have counted. Its energy hasn't been tested against measurement."], "values": {"unscreened_plasma_energy_of_free_electrons_eV": 3.22, "lowest_plasmon_eV": 12.82, "interband_onset_eV": null, "reflectance_percent": {"450 nm": 74, "550 nm": 79, "633 nm": 80, "650 nm": 80}, "permittivity_at_633_nm": {"ε1": -29, "ε2": 27}, "interband_ε2": {"0.5 eV": 86, "0.75 eV": 118, "1 eV": 79, "1.25 eV": 67, "1.5 eV": 55, "2 eV": 25, "3 eV": 9.3, "5 eV": 3.0}, "plasmonic_quality_−ε1/ε2_at_633_nm": 1.1, "colour_CIELAB": {"L*": 91, "a*": 0, "b*": 3, "C*": 3}, "sunlight_absorbed_by_an_opaque_piece_percent": 24, "daylight_through_a_10_nm_film_percent": 17, "absorption_of_a_small_sphere_in_water_um2_per_um3": {"400 to 700 nm": 9.7, "700 to 1350 nm": 2.2}, "mean_interband_ε2_from_800_to_2500_nm": 83}, "structure": {"origin_choice": 2, "cell": {"a": 11.668}, "sites": [["Mg", "48f", 0.4286, 0.125, 0.125], ["Cu", "32e", 0.2066, 0.2066, 0.2066], ["Al", "16c", 0, 0, 0]], "relaxed_in": "r²SCAN", "starting_structure": "a guess, made by putting other elements into another crystal's structure, and relaxing or resizing it with learned potentials"}, "ground_state": {"method": "r²SCAN", "program": "dft", "energy_above_hull_meV_per_atom": 0, "magnetic_order": "none"}, "notes_on_the_results": {"notes": ["The mean ε₁ first rises through zero at 0.37 eV, but with an ε₂ of 98 that is too damped to count as a plasmon. The lowest zero that is sharp, or has little loss, is the plasmon at 12.82 eV.", "Up to 8 eV, the mean ε₂ of the transitions between bands has a local peak of 119 at 0.8 eV. It is already over 1 at 0.3 eV, the lowest energy that is looked at, so no onset is given. A clear window, in which it stays under 1 just above the plasmon, is looked for only where the plasmon lies under 5 eV.", "The absorption of a small sphere of it in water has no strong, clear peak between 0.5 and 5 eV, but rises to 165 μm² per μm³ by 5 eV. The sphere's plasmon needs ε₁ near −3.5 and a small ε₂."]}, "run_times": {"this_property": ["r²SCAN single point with independent-particle optics (24 atoms, 6×6×6 k-mesh, 262 bands, k·p interpolation between the k-points): 3.7 min on 4 vCPUs (Intel Xeon)."]}}